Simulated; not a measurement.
{"formula": "Ba2EuUO6", "space_group": "P2_1/c", "property": "a calculation that gave no result", "of": {"calculation": "small strains"}, "method": {"name": "small strains, for the crystal as relaxed in r²SCAN", "program": "The DFT code for the ground state"}, "notes": ["The remaining notes are on the crystal's structure and ground state.", "r²SCAN can make the volume of a compound of divalent Eu 5% too small. It also binds trivalent Eu too weakly, by about 0.6 eV for each Eu atom beyond its usual error, in our test against measurement.", "A partly filled 5f shell has several states in r²SCAN, and a calculation can end in one that is up to 0.1 eV per atom above the lowest, with another gap and another ranking of the magnetic orders.", "The ground state's moments on uranium are the spins alone, without the orbital moments that spin–orbit coupling brings. The real moments on uranium, and their order, may be quite different, or they may vanish.", "r²SCAN can give a metal moments that are too large, or that the real one lacks, and can choose the wrong order."], "caution": "The crystal's structure or ground state is in some doubt; see the notes after the results.", "structure": {"cell": {"a": 6.232, "b": 6.218, "c": 10.74, "beta": 125.25}, "sites": [["Ba", "4e", 0.2566, 0.024, 0.75], ["Eu", "2a", 0, 0, 0], ["U", "2d", 0.5, 0, 0.5], ["O", "4e", 0.1857, 0.0205, 0.2638], ["O", "4e", 0.2752, 0.7086, 0.0398], ["O", "4e", 0.3376, 0.2329, 0.0448]], "relaxed_in": "r²SCAN", "starting_structure": "a guess, made by putting other elements into another crystal's structure, and relaxing or resizing it with learned potentials"}, "ground_state": {"method": "r²SCAN", "program": "dft", "energy_above_hull_meV_per_atom": 0, "magnetic_order": "ferromagnetic", "kind_of_order_is_decided_in_this_method": false}, "notes_on_the_results": {"notes": ["A strained cell's electrons did not reach self-consistency.", "The remaining notes are on the crystal's structure and ground state.", "Learned potentials relaxed some other structures of this formula and put them higher, and DFT didn't calculate them, so one may still be lower.", "Its Eu has a moment of about 6 μB, which marks it as trivalent, or nearly so. The real trivalent ion has no moment in its ground state, since its orbital moment, which is left out here, cancels its spin. r²SCAN also puts its one empty majority-spin 4f level at or just above the Fermi level, which closes any real gap or makes it far too narrow.", "The magnetic order is undecided, since the lowest states are too close to rank with confidence.", "r²SCAN puts europium's filled 4f states too high, which often closes a gap, and then makes its magnetic order unreliable. In that functional the crystal's electrons nearly fill whole bands, so the real one may well be a semiconductor. r²SCAN puts the filled 5f levels of uranium too high and the empty ones too low, which can close a gap, and then makes its magnetic order unreliable. Such salts are usually insulators, so the real crystal may well have a gap."]}, "run_times": {"this_calculation": ["r²SCAN relaxation in a fixed cell for the elastic constants, 5 runs (20 atoms, 384 k-points, spin-polarised): from 27 min to 51 min (both of those: 7 steps) on 16 vCPUs (Intel Xeon), summing to 3.0 h.", "r²SCAN relaxation in a fixed cell for the elastic constants, with its SCF unconverged, 9 runs (20 atoms, 384 k-points, spin-polarised): 7.5 to 41 min each on 16 vCPUs (Intel Xeon), summing to 2.4 h.", "Together these used 87 vCPU-hours."]}}